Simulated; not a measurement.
{"formula": "KSi2P3", "space_group": "C2/c", "property": "point defect", "of": {"defect": "interstitial H"}, "method": {"name": "HSE06 supercell at one k-point, with the atoms held where r²SCAN left them after a search in PBEsol, and corrected for its size", "program": "VASP 6.6.1, with our DFT code for the band gap and the permittivities, and pydefect 0.10.1 for the correction", "known_error": "Hydrogen's levels were 0.09 eV from measured ones on average in eight semiconductors."}, "notes": ["Charges from +1 to −1 were calculated, in a supercell of 96 atoms whose images lie 10.2 Å apart. There, at one mean-value k-point, away from Γ, VASP relaxed eleven defect structures with PBEsol, and then, with r²SCAN, the best at each charge that the defect held. A relaxation stops, often at its first step in the second functional, once it is predicted to gain under 4 meV more in the first or 8 meV in the second, and that gain is counted. One that runs out of steps may have up to 50 meV left. The size correction (after Kumagai and Oba) uses a static permittivity of 8.9 to 11.3 by axis.", "Only its likeliest places were calculated, so a lower one may have been missed. Only the nearest neighbours are listed, so longer bonds may be left out.", "A shallow level's depth isn't the hybrid's own, since the model takes its mass and permittivity from the study in r²SCAN.", "The remaining notes are on the crystal's structure and ground state.", "The gap in r²SCAN is typically 20 to 30% too narrow, by our tests."], "caution": "Some of these results are doubtful; see the notes after them.", "values": {"host_band_gap_eV": 1.68, "stable_charges": [1, 0], "transition_levels": [{"charges": "+1/0", "above_valence_band_eV": 1.64, "below_conduction_band_eV": 0.04, "kind": "shallow donor"}]}, "structure": {"cell": {"a": 10.17, "b": 10.169, "c": 21.15, "beta": 96.91}, "sites": [["K", "8f", 0.0791, 0.1877, 0.0678], ["K", "8f", 0.1703, 0.4371, 0.432], ["Si", "4e", 0, 0.0605, 0.25], ["Si", "4e", 0, 0.5643, 0.25], ["Si", "8f", 0.0311, 0.1876, 0.874], ["Si", "8f", 0.2191, 0.4376, 0.6265], ["Si", "8f", 0.2481, 0.1876, 0.75], ["P", "8f", 0.0786, 0.3129, 0.5637], ["P", "8f", 0.1019, 0.4306, 0.185], ["P", "8f", 0.1155, 0.0554, 0.6838], ["P", "8f", 0.1345, 0.1942, 0.3151], ["P", "8f", 0.1487, 0.3197, 0.8162], ["P", "8f", 0.1719, 0.0624, 0.9364]], "relaxed_in": "r²SCAN", "starting_structure": "a measured one from the Crystallography Open Database"}, "ground_state": {"method": "r²SCAN", "program": "our DFT code", "energy_above_hull_meV_per_atom": 0, "magnetic_order": "none"}, "notes_on_the_results": {"notes": ["VASP then ran HSE06 on three of the defect's structures and on the perfect cell, with the atoms held. Those are the states that were stable in r²SCAN or might become so, and the hybrid hasn't tested any other charge. The valence-band top is the perfect cell's highest level, moved by r²SCAN's step from its k-point to the true top, and the gap of 1.7 eV is HSE06's by our DFT code.", "As the Fermi level rises through the gap, the defect's charge goes from +1 to 0. (+1/0) is shallow: no deeper state of its electron was found, and a hydrogen-like model with a calculated band mass of 0.34 free-electron masses binds it by roughly 0.043 eV. No negative state was found to be stable in the gap (though the crossing (+1/−1) lies only 0.05 eV inside the conduction band).", "Counting from the valence-band top, the study from r²SCAN's energies, in the same gap, has (+1/0) shallow, about 0.043 eV from the conduction-band bottom by a hydrogen-like model.", "At a charge of +1, it has 1 P at 1.40 Å.", "In HSE06 some of the charge is in a band at a charge of 0, so that state is left out.", "These further numbers aren't settled. A state at a charge of 0 isn't counted, since some of the charge is in a band. If it is counted, then by HSE06's own states, at +1, 0 and −1, (+1/0) lies 0.07 eV inside the conduction band. The energy of so spread an electron depends on the cell. At its one k-point, the perfect crystal's lowest empty level lies 0.39 eV above the conduction-band bottom, and the electron gains up to 0.06 eV by exchange with itself."]}, "run_times": {"this_property": ["Our DFT code, r²SCAN single point (48 atoms, 15 k-points): 9 s on 16 vCPUs (AMD EPYC).", "Our DFT code, HSE06 single point with band energies (48 atoms, 9 k-points, bands at 1 k-point): 3.2 min on 32 vCPUs (Intel Xeon).", "Our DFT code, r²SCAN single point with band energies (48 atoms, 18 k-points, bands at 4 k-points): 28 s on 4 vCPUs (Intel Xeon 6975P-C).", "Our DFT code, r²SCAN DFPT Γ-point phonons, permittivity and Born charges with their ground state (48 atoms, 24 k-points, further k-points of its own for the field's response): 5.1 min on 16 vCPUs (AMD EPYC).", "pydefect, finite-size charge corrections, 13 runs: 2 to 3 s each on 4 vCPUs, summing to 28 s.", "Its runs, timed or not, include those on the perfect crystal, and the semilocal search for the defect's structures."]}}